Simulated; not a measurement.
{"formula": "CoGaF5", "space_group": "C2/c", "property": "Bader charges", "method": {"name": "r²SCAN+U (U = 2.3 eV on Co), with Bader's analysis of the density", "program": "our DFT code", "known_error": "In our tests on over 100 crystals, our DFT code's and VASP's mean charges of an element differed by 0.01 e in the median, and by about 0.3 e at most, in perchlorates, where our DFT code's match a calculation with all the electrons."}, "notes": ["A Bader charge is not an oxidation state: in a salt it's usually smaller, and in an alloy it also counts how the atoms share the space.", "Our own script averages the atoms' charges, and gives any maximum of the density on a bond between two like atoms of a non-metal or metalloid to those atoms.", "The remaining notes are on the crystal's structure and ground state.", "In our tests on five chlorides and bromides, the gap in r²SCAN with a U was up to 1.5 eV too narrow. We have tested no fluoride, whose gap may be several eV too narrow.", "r²SCAN+U can choose the wrong magnetic order, or give one to a crystal that really has none."], "values": {"mean_charges_e": {"Co": 1.6, "Ga": 2.23, "F": -0.77}, "mean_basin_volumes_Å3": {"Co": 9.5, "Ga": 6.4, "F": 13.7}}, "structure": {"cell": {"a": 8.36, "b": 6.108, "c": 7.324, "beta": 115.33}, "sites": [["Co", "4e", 0, 0.4692, 0.25], ["Ga", "4a", 0, 0, 0], ["F", "4e", 0, 0.0989, 0.25], ["F", "8f", 0.034, 0.2984, 0.9654], ["F", "8f", 0.2413, 0.0507, 0.6317]], "relaxed_in": "r²SCAN+U (U = 2.3 eV on Co)", "starting_structure": "a calculated one from the Alexandria database"}, "ground_state": {"method": "r²SCAN+U", "program": "our DFT code", "energy_above_hull_meV_per_atom": 57, "magnetic_order": "antiferromagnetic"}, "run_times": {"this_property": ["Our DFT code, r²SCAN+U single point with Bader charges (14 atoms, 245 k-points, spin-polarised): 37 s on 16 vCPUs (AMD EPYC)."]}}